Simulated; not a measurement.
{"material": "amorphous LaNbO₄ on 4H-SiC", "family": "amorphous insulators on GaN and silicon carbide", "design": {"channel": "4H-SiC", "host": "La", "guest": "Nb", "share": 0.5, "nitrogen": 0}, "what": "one cell of amorphous LaNbO₄", "formula": "La16Nb16O64", "method": "Quenched from the melt with the learned potential PET-MAD, which also gave the vibrations, and relaxed with its cell in r²SCAN (our DFT code). The gap with vibrations is from one snapshot, so its difference from the gap at rest is noisy. A gap is at Γ. It passes over one filled level for every 20 anions, and up to as many empty ones that are spread over fewer than ten atoms. The number of empty levels that are passed over is 1 in r²SCAN, 1 in HSE06, and in dielectric-dependent PBE0 1 at rest and 2 in the snapshot. So those four gaps may not all end on the same level. With 1 empty level passed over in each, and the same filled ones, the gaps would be 3.80, 4.86, 5.52 and 5.36 eV. Our DFT code is version 0.2.0, and VASP is version 6.6.1, in our patched build r10. PET-MAD gives forces in two ways, as the gradient of its energy and by a quicker direct prediction, which needn't agree with it. This cell was quenched with the gradient, and the glasses in the method's own check against measurements with the direct forces. The optical permittivity is from r²SCAN in VASP.", "check_against_measurements": {"summary": "Barriers for holes were compared with 18 photoemission values from three groups, mostly of simple oxides on GaN. A change of insulator within one group's values was 0.63 eV off, against 1.03 eV for predicting no change, but among the metal oxides alone it was hardly better than predicting no change. Barriers for electrons failed the same check (1.6 eV off, no better than no change), and oxynitrides, the interface's own dipole and the other properties are unchecked.", "properties": {"barrier for holes": {"bar": "missed, with an error in a change of 0.63 eV, where 0.5 was allowed and predicting no change gives 1.03", "least_change_taken_as_resolved": "0.65 eV"}}, "failed": {"barrier for electrons": "an error in a change of 1.63 eV, against a bar of 0.50 and 1.60 for predicting no change"}}, "known_limit": "Against 12 measured cases on GaN and SiC, ten of this method's conduction edges were within about 0.8 eV, as often high as low. MgO's was about 3 eV too low, and that of an oxide of Al and Ti 1.5 eV too high. So a change in the barrier for electrons between insulators was no better than predicting none.", "caveats": ["By our own rule, a cell is partly crystallised if its cations' strongest Bragg peak is over half a perfect crystal's. Glassy ones have 0.15 to 0.4 of it, and some lie between.", "The hybrid's gaps of these glasses can miss those of real films by about 2 eV either way. Silica's is 9.9 eV against a measured 8.9 (Afanas'ev and Stesmans, 2000), and MgO's barriers on GaN are 2.3 eV for holes and 0.1 for electrons, against a measured 1.2 and 2.8 (Supardan and colleagues, 2019)."], "quench_ps": 14.1, "partly_crystallised": false, "density_g_cm3": 5.109, "optical_permittivity_zz": 4.205, "gap_ev": {"r2scan": 3.8, "hse06": 4.86, "dielectric_dependent_pbe0": 5.515, "dielectric_dependent_pbe0_with_vibrations": 5.507}, "cations": {"La": {"anions_around": 7.312, "median_bond_angstrom": 2.492}, "Nb": {"anions_around": 5.5, "median_bond_angstrom": 1.945}}, "largest_force_left_ev_angstrom": 0.039, "structure_from_learned_potential": {"lattice_angstrom": [[11.698, 0.0, 0.0], [0.0, 11.698, 0.0], [0.0, 0.0, 11.698]], "sites_fractional": [["O", 0.8484, 0.6665, 0.2119], ["O", 0.7666, 0.2369, 0.9269], ["La", 0.7809, 0.9771, 0.6713], ["La", 0.5325, 0.5441, 0.701], ["O", 0.2579, 0.6283, 0.8702], ["O", 0.0221, 0.1969, 0.9918], ["O", 0.1091, 0.6223, 0.1953], ["O", 0.6207, 0.0147, 0.7907], ["Nb", 0.6126, 0.3308, 0.9595], ["La", 0.7995, 0.5662, 0.5292], ["O", 0.4479, 0.0952, 0.5385], ["Nb", 0.323, 0.4883, 0.9093], ["O", 0.6176, 0.3387, 0.7915], ["La", 0.4137, 0.3418, 0.171], ["O", 0.8355, 0.2707, 0.1481], ["O", 0.1854, 0.6364, 0.4663], ["La", 0.1196, 0.4167, 0.1673], ["O", 0.7506, 0.1387, 0.3781], ["O", 0.3862, 0.9531, 0.8756], ["O", 0.5366, 0.2655, 0.4229], ["Nb", 0.0677, 0.7871, 0.5008], ["O", 0.4711, 0.7605, 0.6739], ["O", 0.9392, 0.3764, 0.8464], ["Nb", 0.5686, 0.4229, 0.426], ["Nb", 0.5126, 0.7116, 0.999], ["O", 0.2013, 0.0993, 0.4877], ["La", 0.8093, 0.276, 0.7188], ["O", 0.2698, 0.4485, 0.3064], ["O", 0.1629, 0.0158, 0.0864], ["O", 0.5599, 0.0368, 0.3132], ["O", 0.9507, 0.659, 0.6663], ["O", 0.3094, 0.3161, 0.5558], ["La", 0.2661, 0.1388, 0.9283], ["Nb", 0.5336, 0.9943, 0.9224], ["Nb", 0.3091, 0.5797, 0.3867], ["O", 0.5863, 0.8099, 0.9037], ["O", 0.4758, 0.584, 0.9056], ["La", 0.2844, 0.8102, 0.7764], ["O", 0.1556, 0.9777, 0.8276], ["O", 0.3376, 0.1913, 0.3125], ["Nb", 0.2251, 0.333, 0.707], ["Nb", 0.2672, 0.085, 0.1912], ["La", 0.507, 0.1942, 0.7125], ["Nb", 0.904, 0.2979, 0.0027], ["O", 0.6801, 0.1578, 0.6071], ["O", 0.6341, 0.429, 0.5792], ["O", 0.4549, 0.3751, 0.9714], ["O", 0.5415, 0.4584, 0.2678], ["O", 0.6919, 0.4567, 0.0031], ["O", 0.9297, 0.6124, 0.8713], ["O", 0.0099, 0.8221, 0.0562], ["O", 0.3451, 0.6887, 0.2816], ["O", 0.6194, 0.6538, 0.5105], ["O", 0.6434, 0.949, 0.5197], ["Nb", 0.3304, 0.1804, 0.4718], ["La", 0.9909, 0.9932, 0.9576], ["O", 0.9177, 0.097, 0.7404], ["O", 0.3858, 0.7849, 0.0589], ["Nb", 0.6195, 0.1026, 0.4488], ["O", 0.9493, 0.4389, 0.0664], ["O", 0.5947, 0.9648, 0.069], ["O", 0.9003, 0.4376, 0.6406], ["O", 0.284, 0.4805, 0.065], ["O", 0.8432, 0.848, 0.8532], ["O", 0.9754, 0.9055, 0.5511], ["O", 0.1829, 0.8339, 0.6072], ["O", 0.5981, 0.264, 0.1105], ["O", 0.4366, 0.519, 0.4786], ["O", 0.297, 0.1819, 0.7381], ["O", 0.4964, 0.1541, 0.9109], ["O", 0.2257, 0.2404, 0.1285], ["O", 0.2898, 0.9426, 0.2676], ["O", 0.1377, 0.4857, 0.7165], ["O", 0.8359, 0.9845, 0.0874], ["O", 0.9627, 0.4886, 0.3072], ["La", 0.7639, 0.4643, 0.1918], ["Nb", 0.9829, 0.6427, 0.2916], ["O", 0.0928, 0.2615, 0.669], ["O", 0.7231, 0.5948, 0.7606], ["O", 0.374, 0.4339, 0.7495], ["La", 0.8058, 0.8, 0.0598], ["O", 0.6126, 0.7036, 0.1205], ["La", 0.1822, 0.8031, 0.1477], ["La", 0.4731, 0.8647, 0.2444], ["Nb", 0.9874, 0.5047, 0.7596], ["La", 0.7116, 0.1087, 0.1751], ["O", 0.4713, 0.8212, 0.4358], ["O", 0.2234, 0.348, 0.8783], ["O", 0.3883, 0.0789, 0.0985], ["O", 0.0809, 0.8051, 0.3416], ["La", 0.0965, 0.053, 0.6541], ["O", 0.748, 0.7831, 0.6426], ["O", 0.9456, 0.6778, 0.4499], ["Nb", 0.5688, 0.7971, 0.552], ["Nb", 0.8319, 0.7089, 0.7683], ["O", 0.7262, 0.4513, 0.384]]}, "structure_after_r2scan": {"lattice_angstrom": [[11.509, 0.625, 0.12], [0.625, 11.002, -0.398], [0.12, -0.398, 12.203]], "sites_fractional": [["O", 0.832, 0.7982, 0.2512], ["O", 0.7576, 0.2338, 0.935], ["La", 0.7874, 0.9546, 0.6572], ["La", 0.5296, 0.5392, 0.7044], ["O", 0.2785, 0.6648, 0.8931], ["O", 0.0211, 0.2144, 0.9821], ["O", 0.0525, 0.6799, 0.1748], ["O", 0.6043, 0.9974, 0.802], ["Nb", 0.5941, 0.3141, 0.9694], ["La", 0.8441, 0.5518, 0.5129], ["O", 0.4418, 0.0947, 0.5258], ["Nb", 0.3278, 0.5058, 0.9345], ["O", 0.5922, 0.3283, 0.8111], ["La", 0.4215, 0.3204, 0.2053], ["O", 0.8269, 0.2742, 0.1409], ["O", 0.2119, 0.6841, 0.4535], ["La", 0.1102, 0.4533, 0.1727], ["O", 0.7585, 0.1022, 0.3766], ["O", 0.3832, 0.9448, 0.8946], ["O", 0.5386, 0.2525, 0.4005], ["Nb", 0.0812, 0.8308, 0.4962], ["O", 0.4628, 0.7609, 0.6601], ["O", 0.8985, 0.3812, 0.8522], ["Nb", 0.5808, 0.414, 0.4411], ["Nb", 0.5889, 0.6403, 0.0072], ["O", 0.1896, 0.0906, 0.4894], ["La", 0.7768, 0.2902, 0.7218], ["O", 0.2724, 0.4689, 0.3062], ["O", 0.1632, 0.0254, 0.0725], ["O", 0.5692, 0.0113, 0.304], ["O", 0.9256, 0.6265, 0.6735], ["O", 0.2705, 0.327, 0.5533], ["La", 0.2379, 0.1693, 0.9317], ["Nb", 0.5203, 0.0082, 0.9373], ["Nb", 0.3381, 0.6028, 0.3763], ["O", 0.6944, 0.715, 0.9228], ["O", 0.4931, 0.5624, 0.9001], ["La", 0.2749, 0.8269, 0.7761], ["O", 0.1511, 0.0108, 0.8225], ["O", 0.3141, 0.179, 0.3148], ["Nb", 0.2368, 0.3622, 0.7113], ["Nb", 0.2662, 0.0797, 0.1734], ["La", 0.5008, 0.1728, 0.7129], ["Nb", 0.8876, 0.319, 0.001], ["O", 0.6707, 0.1276, 0.5979], ["O", 0.61, 0.3751, 0.5902], ["O", 0.4387, 0.3984, 0.0226], ["O", 0.5389, 0.4643, 0.2905], ["O", 0.6629, 0.4596, 0.0231], ["O", 0.9223, 0.6053, 0.8691], ["O", 0.0615, 0.8115, 0.9794], ["O", 0.3517, 0.6834, 0.25], ["O", 0.6374, 0.6075, 0.5078], ["O", 0.6365, 0.9098, 0.5006], ["Nb", 0.3097, 0.1757, 0.4682], ["La", 0.9709, 0.9994, 0.9249], ["O", 0.8978, 0.1006, 0.7454], ["O", 0.4586, 0.7462, 0.0543], ["Nb", 0.6206, 0.0825, 0.4371], ["O", 0.9227, 0.4687, 0.0769], ["O", 0.6058, 0.9562, 0.0538], ["O", 0.913, 0.3988, 0.6276], ["O", 0.2459, 0.5478, 0.0692], ["O", 0.8501, 0.847, 0.8209], ["O", 0.9699, 0.9573, 0.5516], ["O", 0.1793, 0.8724, 0.614], ["O", 0.5946, 0.2334, 0.1036], ["O", 0.4357, 0.5185, 0.4889], ["O", 0.2939, 0.1902, 0.7339], ["O", 0.4788, 0.1789, 0.9145], ["O", 0.2184, 0.2662, 0.1367], ["O", 0.3099, 0.927, 0.2249], ["O", 0.1382, 0.5181, 0.7198], ["O", 0.8577, 0.9536, 0.0673], ["O", 0.9252, 0.5558, 0.3147], ["La", 0.7471, 0.4714, 0.2159], ["Nb", 0.9606, 0.7238, 0.3052], ["O", 0.0857, 0.3065, 0.7389], ["O", 0.7248, 0.5392, 0.7457], ["O", 0.3736, 0.4319, 0.7578], ["La", 0.8942, 0.7413, 0.0366], ["O", 0.6548, 0.6619, 0.1499], ["La", 0.2207, 0.7732, 0.0909], ["La", 0.503, 0.822, 0.2368], ["Nb", 0.9837, 0.4777, 0.7525], ["La", 0.7332, 0.0763, 0.1744], ["O", 0.4664, 0.7555, 0.422], ["O", 0.2268, 0.3838, 0.8936], ["O", 0.3911, 0.0922, 0.0839], ["O", 0.07, 0.8526, 0.3453], ["La", 0.0837, 0.0931, 0.6632], ["O", 0.7161, 0.7581, 0.6538], ["O", 0.9632, 0.7208, 0.4743], ["Nb", 0.564, 0.7684, 0.5397], ["Nb", 0.7961, 0.691, 0.779], ["O", 0.7407, 0.4114, 0.3974]]}, "run_times": ["r²SCAN and HSE06 on the channel's crystal in our DFT code (8 atoms): 8 s on 16 vCPUs (Intel Xeon).", "melt and quench of the insulator on the channel with PET-MAD, 10 runs (270 atoms): 565 to 1,582 s each on 16 vCPUs (AMD EPYC, Intel Xeon).", "r²SCAN relaxation of the stack in our DFT code, 10 runs (366 atoms): 284 to 599 s each on 16 vCPUs (AMD EPYC, Intel Xeon).", "melt, quench and vibrations of the glass with PET-MAD, on its energy's gradient, 6 runs (96 atoms): 1,839 to 2,223 s each on 4 vCPUs (Intel Xeon).", "r²SCAN relaxation of the glass in our DFT code, 6 runs (96 atoms): 202 to 1,079 s each on 16 vCPUs (AMD EPYC, Intel Xeon).", "levels of the glass in our DFT code, once with HSE06 and twice with dielectric-dependent PBE0, 6 runs (96 atoms): 278 to 300 s each on 16 vCPUs (AMD EPYC)."]}